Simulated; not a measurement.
{"formula": "CeCm(PO4)2", "space_group": "I-4m2", "property": "effective masses", "method": {"name": "r²SCAN+U without spin–orbit coupling or phonons, as the bare bands' conductivity masses, averaged over each edge's carriers at 300 K", "program": "The DFT code and BoltzTraP2 26.3.1"}, "notes": ["A carrier's mass is the harmonic mean over directions.", "The distance to the next band is the least at one k-point, among the states within 0.1 eV of the edge.", "A density-of-states mass is that of one band with both spins which would hold as many carriers.", "The moments are held in their order, which a real crystal may have lost at 300 K. Another order, even of nearly the same energy, can halve or double a heavy mass.", "Values are capped at 50 mₑ. A heavier mass is only rough, and the interpolation's noise can make it far too light.", "These masses can depend strongly on the U, and with the same U two codes differed by a quarter in one of our tests. Real carriers in such a crystal may hop as small polarons, which are left out.", "In reality an actinide's 5f bands are much changed by spin–orbit coupling and by correlation, which are left out, so the figures for any edge that is made of them are only a rough guide.", "Coordinates of k are in the reciprocal axes of the conventional cell.", "The remaining notes are on the crystal's structure and ground state.", "Nearly all the compounds of Cm from which the hull is built are copies of like elements' compounds, so a missing competing phase is likelier than usual.", "In our tests on UO₂, CeO₂ and CeF₃, the gap in r²SCAN+U was about 1 to 3 eV too narrow (against the measured gaps in Chen and Kaltsoyannis, J. Phys. Chem. C 126, 11426, 2022; Lukens et al., Chemical Science, 2023; and Itoh et al., Journal of Luminescence, 2009).", "r²SCAN+U can choose the wrong magnetic order, or give one to a crystal that really has none."], "caution": "Some of these results are doubtful; see the notes after them.", "values": {"electron_mass_mₑ": 27, "electron_masses_by_direction_mₑ": {"in the ab plane": 28, "along c": 25}, "electron_density_of_states_mass_mₑ": 13, "effective_density_of_conduction_states_at_300_K_per_cm3": 1.1e+21, "conduction_bottom_at": "near k = (0, 0, 0.57)", "distance_to_the_next_conduction_band_of_its_spin_eV": 0.02, "distance_to_the_conduction_bottom_of_the_other_spin_eV": 0.9, "hole_mass_mₑ": "over 50", "hole_masses_by_direction_mₑ": {"in the ab plane": "over 50", "along c": 41}, "hole_density_of_states_mass_mₑ": 22, "effective_density_of_valence_states_at_300_K_per_cm3": 2.5e+21, "valence_top_at": "zone-boundary point k = (1, 0, 0)", "distance_to_the_next_valence_band_of_its_spin_eV": 2.88, "distance_to_the_valence_top_of_the_other_spin_eV": 2.41}, "structure": {"cell": {"a": 7.124, "c": 6.248}, "sites": [["Ce", "2a", 0, 0, 0], ["Cm", "2c", 0, 0.5, 0.25], ["P", "2b", 0, 0, 0.5], ["P", "2d", 0, 0.5, 0.75], ["O", "8i", 0.1718, 0, 0.6508], ["O", "8i", 0.3301, 0, 0.0967]], "relaxed_in": "r²SCAN+U (U = 1 eV on Ce)", "starting_structure": "a guess, made by putting other elements into another crystal's structure, with its cell estimated from like compounds, by learned potentials and a fit to DFT's volumes"}, "ground_state": {"method": "r²SCAN+U", "program": "dft", "energy_above_hull_meV_per_atom": 24, "magnetic_order": "ferrimagnetic", "kind_of_order_is_decided_in_this_method": false}, "notes_on_the_results": {"notes": ["Holes, whose edge lies at the zone-boundary point k = (1, 0, 0): 670 mₑ in the ab plane and 40.9 along c, with a harmonic mean of 110. Their density-of-states mass, that of one band with both spins which would hold as many carriers as all their valleys do, is 21.8 mₑ. At the edge's own wavevector, the next band of its spin lies 3.42 eV lower. Among the states within 0.1 eV of the edge, that vertical distance falls to about 2.88 eV. The other spin's edge lies about 2.41 eV lower.", "The gap of these bands, 1.91 eV, is well under HSE06's, 4.53, so their edges may be other states than the real ones, or have other shapes.", "The conduction band may be cerium's 4f, which r²SCAN misplaces.", "The remaining notes are on the crystal's structure and ground state.", "The magnetic order is undecided, since the lowest states are too close to rank with confidence.", "The gap depends on the order: in r²SCAN+U and on the same k-points, another state, with opposed spins and no net moment, has a gap that is 0.06 eV wider."], "on_the_method": {"known_error": "We have no test on magnets or on bands as narrow as its electrons' and holes', whose masses depend strongly on the functional and the U, and whose real carriers often hop as small polarons."}}, "run_times": {"this_property": ["r²SCAN+U single point with band energies, 4 runs (12 atoms, 256 k-points, spin-polarised): from 32 s (bands at 40 k-points) to 76 s (bands at 320 k-points) on 16 vCPUs (Intel Xeon), summing to 3.8 min.", "r²SCAN+U single point with band energies (12 atoms, 256 k-points, bands at 1 k-point, spin-polarised): 1.9 min on 4 vCPUs (Intel Xeon).", "BoltzTraP2, band interpolation and Boltzmann transport (12 atoms, 9 bands, 40 irreducible k-points): 6 s on 4 vCPUs (AMD EPYC).", "Together these used 68 vCPU-minutes."]}}